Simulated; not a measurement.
{"formula": "La2Pd3AgSb4", "space_group": "P-4m2", "property": "plasma frequency and Fermi velocity", "method": {"name": "r²SCAN", "program": "The DFT code and BoltzTraP2 26.3.1", "known_error": "In our tests on 28 metals, its plasma frequencies missed the measured ones by 13% in the median and were mostly too high, most of all in the magnets Fe and FeSn, at 1.7 and 2.6 times the measured."}, "notes": ["BoltzTraP2 interpolated the bands from 1470 irreducible k-points. The sums over the Fermi surface are at 300 K, without spin–orbit coupling. The plasma frequency is Drude's, unscreened. All electrons are taken to have one mean free path λ, which isn't calculated. Correlations that make electrons heavier are left out."], "structure": {"cell": {"a": 4.67, "c": 10.754}, "sites": [["La", "2g", 0, 0.5, 0.2465], ["Pd", "1a", 0, 0, 0], ["Pd", "2g", 0, 0.5, 0.6221], ["Ag", "1b", 0.5, 0.5, 0], ["Sb", "1c", 0.5, 0.5, 0.5], ["Sb", "1d", 0, 0, 0.5], ["Sb", "2g", 0, 0.5, 0.8647]], "relaxed_in": "r²SCAN", "starting_structure": "a calculated one from the Alexandria database"}, "values": {"plasma_frequency_eV": 3.25, "rms_fermi_velocity_1e5_m_per_s": 5.0, "resistivity_times_mean_free_path_1e-16_ohm_m2": 25.7, "lowest_plasma_frequency_eV": 2.93, "highest_plasma_frequency_eV": 3.4, "resistivity_times_mean_free_path_along_best_axis_1e-16_ohm_m2": 23.5, "resistivity_times_mean_free_path_along_worst_axis_1e-16_ohm_m2": 31.9}, "ground_state": {"method": "r²SCAN", "program": "dft", "energy_above_hull_meV_per_atom": 32, "magnetic_order": "none"}, "notes_on_the_results": {"notes": ["The plasma frequency is 3.40 eV in the ab plane and 2.93 along c, with a root mean square of 3.25. On their own k-mesh, these sums have 0.38 states per eV and atom at the Fermi level.", "The resistivity times λ is 23.5 × 10⁻¹⁶ Ω m² in the ab plane and 31.9 along c, with a harmonic mean of 25.7."]}, "run_times": {"this_property": ["r²SCAN single point with band energies (10 atoms, 196 k-points, bands at 40 k-points): 30 s on 4 vCPUs (AMD EPYC).", "r²SCAN single point with band energies, 9 runs (10 atoms, 196 k-points): from 10 s (bands at 98 k-points) to 58 s (bands at 735 k-points) on 16 vCPUs (AMD EPYC), summing to 5.7 min.", "BoltzTraP2, band interpolation and Boltzmann transport, 5 runs (10 atoms, 6 bands): from 3 s (40 irreducible k-points) to 14 s (1,470 irreducible k-points) on 4 vCPUs, summing to 32 s.", "Together these used 96 vCPU-minutes."]}}